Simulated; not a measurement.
{"material": "amorphous Ti₆₁Ta₃₃Nb₆ oxide", "nominal_atomic_percent": {"Nb": 1.88, "O": 68.7, "Ta": 10.33, "Ti": 19.09}, "how_its_cells_were_made": "The learned potential PET-MAD-S 1.6 cooled 6 melts of about 99 atoms (starting temperature 3800 to 4500 K) at 83 to 98 K/ps, with its pressure corrected to DFT's, to 45% of their starting temperature, and then to 300 K in a few ps. VASP, in r²SCAN+rVV10 without spin, then relaxed each glass's atoms and volume at 0 K. Springs kept the hot anions from pairing. So fast a quench leaves more disorder than a real glass has, and the composition may really crystallise or unmix.", "cell": "Number 6 of 6. One cell's values scatter about the glass's.", "atoms_in_the_cell": {"Nb": 2, "O": 68, "Ta": 10, "Ti": 19}, "structure": {"method": "A learned potential's quench, last relaxed in r²SCAN+rVV10 by our DFT code.", "cubic_cell_side_angstrom": 10.577, "positions_angstrom": {"Nb": [[8.36, 6.71, 9.42], [3.4, 4.17, 10.02]], "O": [[6.48, 6.95, 10.56], [1.63, 1.74, 6.93], [3.45, 3.29, 3.15], [3.29, 8.98, 6.47], [10.53, 2.77, 8.28], [6.23, 9.28, 7.29], [8.66, 2.03, 2.72], [1.91, 6.71, 5.63], [9.87, 0.12, 7.56], [0.34, 9.0, 9.85], [3.97, 5.64, 4.32], [9.99, 4.98, 6.59], [4.36, 3.39, 5.74], [1.83, 4.08, 4.97], [2.25, 2.77, 9.41], [2.0, 7.18, 8.31], [6.68, 3.92, 6.83], [6.79, 1.24, 7.83], [3.9, 5.5, 1.16], [8.74, 7.97, 0.77], [7.15, 4.69, 1.6], [1.62, 5.09, 10.33], [8.82, 2.5, 6.55], [4.41, 6.19, 6.9], [8.07, 0.4, 9.55], [10.48, 8.13, 3.75], [2.41, 10.44, 8.25], [4.42, 0.92, 6.62], [2.03, 0.48, 10.55], [3.2, 9.19, 3.81], [6.02, 4.03, 3.58], [8.09, 8.63, 9.07], [4.97, 7.92, 1.79], [9.84, 3.2, 0.82], [0.96, 1.5, 2.41], [8.18, 8.73, 5.66], [2.73, 1.29, 4.57], [4.23, 5.76, 9.36], [1.13, 9.8, 5.42], [7.98, 3.24, 9.26], [7.72, 6.06, 7.86], [1.33, 4.27, 2.32], [4.8, 8.49, 9.09], [10.22, 6.65, 8.9], [7.73, 7.12, 2.89], [5.4, 8.05, 5.21], [10.36, 7.84, 6.6], [4.17, 2.91, 0.62], [9.55, 5.45, 2.65], [8.43, 4.02, 4.57], [10.19, 1.06, 10.03], [2.86, 8.12, 0.05], [1.87, 4.69, 7.28], [6.78, 2.09, 0.71], [6.59, 9.68, 0.42], [2.11, 6.9, 2.99], [9.16, 0.26, 4.78], [7.34, 6.11, 5.08], [5.11, 1.06, 2.81], [4.58, 3.3, 8.57], [0.06, 2.53, 4.79], [4.88, 0.52, 9.6], [6.6, 1.87, 5.0], [6.56, 9.28, 3.15], [9.46, 10.23, 1.49], [0.38, 6.8, 1.05], [8.95, 5.29, 10.57], [4.06, 10.24, 1.14]], "Ta": [[4.73, 8.04, 7.03], [3.0, 5.23, 2.79], [9.89, 9.58, 6.06], [8.8, 1.83, 8.36], [2.7, 0.31, 6.2], [5.44, 2.52, 7.16], [6.44, 10.08, 8.96], [1.25, 1.33, 8.93], [8.49, 1.99, 4.62], [4.67, 9.63, 2.79]], "Ti": [[7.64, 5.13, 3.31], [1.19, 7.39, 9.92], [0.54, 3.46, 6.4], [3.28, 5.04, 5.95], [8.01, 3.56, 0.52], [1.69, 2.58, 3.73], [1.7, 8.01, 4.37], [4.57, 7.07, 10.55], [6.9, 8.21, 1.39], [0.76, 6.4, 7.21], [0.18, 4.87, 0.97], [9.3, 9.68, 10.33], [10.0, 1.39, 1.57], [3.24, 9.92, 9.98], [8.06, 4.91, 6.3], [9.7, 7.24, 2.36], [5.08, 2.68, 4.03], [5.16, 1.41, 0.85], [7.06, 7.97, 4.57]]}}, "density": {"method": "The volume that VASP's r²SCAN+rVV10 gave after the learned potential's quench.", "known_error": "It was 4% from the measured density (root mean square) in 45 oxide glasses and dense films.", "g_per_cm3": 5.6}, "thermal_conductivity": {"method": "Calculated by the harmonic theory of Allen and Feldman, in r²SCAN+rVV10 without spin, by our plane-wave PAW DFT code. That relaxed the cell's atoms again at its volume, to 0.003 eV/Å, and found its force constants by perturbation theory, at 500 eV and Γ. They were interpolated to 4×4×4 wavevectors, with the long-ranged forces of the Born charges. A mode's diffusivity sums its couplings to the others by the heat flux, and we gave that sum's delta function a Gaussian's standard deviation of 1.2 meV, which is four spacings of the lower half of the modes. The modes have Bose–Einstein statistics, and the structure is frozen at every temperature. Anharmonicity, the long free paths of sound waves, any electrons' heat and a film's interfaces are left out.", "known_error": "It usually reads low, and it failed its check on films. For about 55 bulk oxide glasses at room temperature, it gave a median 0.8 of the measured value, and 0.65 to 1.1 for eight in ten. About a quarter of those were measured as diffusivities, which we multiplied by our own heat capacities. For 19 oxide and nitride films the median was 0.8 too, but that range was 0.5 to 1.6, and it predicted the changes between one laboratory's films no better than assuming none. In–Zn and In–Ga–Zn oxides read 0.45 to 0.75, and no oxide of Hf or Zr could be checked. Other temperatures are nearly unchecked, and the cold values can be much lower still, as Si₃N₄'s was at 100 K.", "at_300_k_w_per_m_k": 0.966, "along_x_y_and_z_at_300_k_w_per_m_k": [0.968, 1.02, 0.911], "by_temperature_w_per_m_k": {"100 K": 0.446, "150 K": 0.641, "200 K": 0.785, "250 K": 0.89, "300 K": 0.966, "400 K": 1.06, "500 K": 1.12, "600 K": 1.16}}, "dielectric_response": {"method": "Perturbation theory in r²SCAN+rVV10 by our DFT code, on a shifted 2×2×2 mesh, with the ions' part from the harmonic modes at Γ. One soft mode can dominate that part in a cell.", "known_error": "These weren't themselves checked against measurements. In 356 oxide cells both constants were a median 2% above those of a method in VASP, whose static constant erred by about 25% against measured oxides. That one was 1.6 to 1.8 times too high for five of nine films with much La or Zr, and only 0.4 to 0.6 of the four highest measured constants, those of Nb₂O₅, SrTa₂O₆, LaLuO₃ and a bismuth borate.", "electronic_dielectric_constant": 5.26, "static_dielectric_constant": 29.4, "mean_born_charges_e": {"Nb": 7.03, "O": -2.63, "Ta": 6.49, "Ti": 5.25}}, "run_times": ["r²SCAN+rVV10 relaxation, perturbation theory with a field and Allen–Feldman sums in our DFT code (99 atoms): 511 s on 16 vCPUs (AMD EPYC)."]}